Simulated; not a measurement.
{"formula": "Bi2Se3", "space_group": "R-3m", "property": "a dopant's or impurity's charge states, levels and formation energy", "of": {"defect": "Ta on Bi's site"}, "series": ["Guests on Bi's site in Bi2Se3 (R-3m)", "Ta on Bi's site in different crystals"], "results": {"r²SCAN+rVV10": {"method": {"name": "r²SCAN+rVV10 supercell at one k-point, searched from several starting structures in PBEsol, corrected for its size, and set against HSE06's band edges, with the energies of the states that are stable or nearly so from a larger supercell of 95 atoms at four k-points", "program": "VASP 6.6.1 for the supercells and the alignment of the band edges, and our DFT code for the host's permittivities, gap in HSE06 and competing phases, with our own scripts for the search, the relaxations and the size correction", "known_error": "As it's run here, against 33 measured levels of 4d and 5d metals on a site (21 in Si or Ge), this method was 0.18 eV off on average, or 14% of the gap (35% at worst), and mostly too high, where guessing mid-gap is 26% off. Any that it didn't find in the gap (5) count as at its edge. That passed our mark. For impurities of all sorts it missed our pass mark in Ge, since it lacked over a fifth of the levels and it often mistook the change from one guest to another: 29 levels were 24% of the gap off on average, and mostly too high. The tests of the method as it's run here weren't blind: the calculation, and our rules for which values count, were refined after results on those cases had been seen, though nothing was fitted to them. Formation energies were checked only for 8 interstitial 3d metals in Si, and were 0.43 eV (16%) from measured ones on average, and mostly too low.", "formation_energies": "They are VASP's, all lowered by 0.02 eV, which is our DFT code's difference from it on single points at a charge of +2, each with its own elements. That is because VASP's PAW files here are lighter."}, "values": {"host_band_gap_in_HSE06_eV": 0.81, "stable_charges": [2, 1, 0], "further_charges_may_be_stable": true, "transition_levels": [{"charges": "+2/+1", "rests_on": "a hydrogen-like model with r²SCAN's band mass", "above_valence_band_eV": 0.8, "below_conduction_band_eV": 0.0, "kind": "shallow donor"}, {"charges": "+1/0", "rests_on": "a hydrogen-like model with r²SCAN's band mass", "above_valence_band_eV": 0.81, "below_conduction_band_eV": 0.0, "kind": "shallow donor"}], "formation_energy_with_fermi_level_at_valence_band_top_eV": {"+2": -0.46, "+1": 0.34, "0": 1.15}, "formation_energy_with_fermi_level_in_mid_gap_eV": 0.35, "growth_for_these_energies": {"favours_the_defect": "most", "chemical_potentials_from_elements_at_0_K_eV": {"Ta": -1.35, "Bi": 0.0}, "in_equilibrium_with": ["elemental Bi", "solid TaSe₂ from the Materials Project"]}}, "bader_charges": {"method": "Bader's partition of r²SCAN+rVV10's density in our DFT code, on VASP's structures and spins, in units of e. They are usually much smaller than formal charges.", "by_the_cell's_charge": {"+2": {"guest": 1.95, "atom_that_it_replaces": 1.11, "nearest_neighbours": [{"element": "Se", "count": 6, "mean_charge": -0.81, "in_the_perfect_crystal": -0.78}]}}}, "second_code": {"method": "Our DFT code repeated the stable states in r²SCAN+rVV10 as single points on VASP's structures and spins, with its own PAW files and its own energies of the elements. It then searched each for a lower electronic state, with the spin free and the atoms held. The structures, the band edges, any change in a larger supercell and any hydrogen-like estimate are taken from the first calculation, so those aren't checked.", "formation_energy_from_the_elements_in_mid_gap": {"VASP_eV": -0.98, "dft_eV": -1.0, "difference_as_percent": -2.6}, "search_by_charge": {"+2": "It found no state more than 0.05 eV lower."}}}, "HSE06": {"method": {"name": "HSE06 supercell at one k-point, with the atoms relaxed from where r²SCAN+rVV10 left them after a search in PBEsol, and corrected for its size, with r²SCAN+rVV10's changes of energy in a larger supercell of 95 atoms at four k-points", "program": "Our DFT code, after the semilocal runs in VASP 6.6.1, with our own scripts for the search, the relaxations and the size correction", "known_error": "As it's run here, against 33 measured levels of 4d and 5d metals on a site (21 in Si or Ge), this method was 0.12 eV off on average, or 10% of the gap (32% at worst), and mostly too high, where guessing mid-gap is 26% off. Any that it didn't find in the gap (6) count as at its edge. That passed our mark. For impurities of all sorts it missed our pass mark in Ge, since it lacked over a fifth of the levels and it often mistook the change from one guest to another: 30 levels were 24% of the gap off on average, and mostly too high. The tests of the method as it's run here weren't blind: the calculation, and our rules for which values count, were refined after results on those cases had been seen, though nothing was fitted to them."}, "values": {"host_band_gap_eV": 0.84, "stable_charges": [2, 1, 0], "further_charges_may_be_stable": true, "transition_levels": [{"charges": "+2/+1", "rests_on": "a hydrogen-like model with r²SCAN's band mass", "above_valence_band_eV": 0.84, "below_conduction_band_eV": 0.0, "kind": "shallow donor"}, {"charges": "+1/0", "rests_on": "a hydrogen-like model with r²SCAN's band mass", "above_valence_band_eV": 0.84, "below_conduction_band_eV": 0.0, "kind": "shallow donor"}]}}, "DD-RSH-CAM": {"method": {"name": "DD-RSH-CAM supercell at one k-point, with the atoms relaxed from where r²SCAN+rVV10 left them after a search in PBEsol, and corrected for its size, with r²SCAN+rVV10's changes of energy in a larger supercell of 95 atoms at four k-points", "program": "Our DFT code, after the semilocal runs in VASP 6.6.1, with our own scripts for the search, the relaxations and the size correction", "known_error": "As it's run here, against 31 measured levels of 4d and 5d metals on a site (21 in Si or Ge), this method was 0.17 eV off on average, or 13% of the gap (32% at worst), and mostly too high, where guessing mid-gap is 25% off. Any that it didn't find in the gap (6) count as at its edge. That passed our mark. It gave no value for 2 more. For impurities of all sorts it missed our pass mark in Ge, since it lacked over a fifth of the levels and it often mistook the change from one guest to another: 30 levels were 23% of the gap off on average, and mostly too high. The tests of the method as it's run here weren't blind: the calculation, and our rules for which values count, were refined after results on those cases had been seen, though nothing was fitted to them."}, "values": {"host_band_gap_eV": 0.75, "stable_charges": [2, 1, 0], "further_charges_may_be_stable": true, "transition_levels": [{"charges": "+2/+1", "rests_on": "a hydrogen-like model with r²SCAN's band mass", "above_valence_band_eV": 0.75, "below_conduction_band_eV": 0.0, "kind": "shallow donor"}, {"charges": "+1/0", "rests_on": "a hydrogen-like model with r²SCAN's band mass", "above_valence_band_eV": 0.75, "below_conduction_band_eV": 0.0, "kind": "shallow donor"}]}}}, "agreement": "The functionals r²SCAN+rVV10, HSE06 and DD-RSH-CAM agree that this defect can turn positive (a donor level), and that it is stable at a charge of +2, +1 and 0. A level counts here however deep it is, and needn't dope the crystal. Further charges may be stable in each. Of the levels that can be compared, (+2/+1) differs most: r²SCAN+rVV10, HSE06 and DD-RSH-CAM make it shallow by the same hydrogen-like model, and differ by 1% of the gap. These results aren't independent: the hybrids start from r²SCAN+rVV10's structures and spins, or from each other's, and try no other charge, and r²SCAN+rVV10 takes HSE06's band edges.", "formation_energy_from_the_elements_in_mid_gap": {"about": "The guest comes from its element at 0 K, and any atom that it replaces returns to its own, so no compound limits their chemical potentials. The Fermi level is in the middle of HSE06's gap, and each method has its own lowest charge there. The elements have r²SCAN's structures and magnetic orders in each method, but for weak moments and moves worth under 0.05 eV, and any change that r²SCAN found in a larger supercell is added in each. Unless it's noted otherwise, the r²SCAN and rev-vdW-DF2 values are VASP's, shifted by our DFT code's difference from it on single points in r²SCAN. The HSE06 value comes from the same code and supercells as its levels, with no dispersion forces. The rev-vdW-DF2 value comes from single points in VASP on r²SCAN's structures and spins, at each charge within 0.5 eV of the lowest in r²SCAN. HSE06's and rev-vdW-DF2's formation energies haven't been checked against measurements. HSE06's value rests on elemental Ta, and a hybrid is poorly suited to a metal with partly filled d bands.", "r²SCAN+rVV10": {"program": "VASP, shifted towards our DFT code", "charge": 2, "energy_eV": -1.0}, "HSE06": {"program": "our DFT code", "charge": 2, "energy_eV": -1.37, "by_charge_with_fermi_level_at_valence_band_top_eV": {"+2": -2.21}}, "rev-vdW-DF2": {"program": "VASP, shifted towards our DFT code", "charge": 2, "energy_eV": -0.82}, "agreement": {"on_the_sign": "they agree", "spread_eV": 0.55, "spread_as_percent_of_the_mean_size": 52}}, "explaining_quantities": {"about": "These are for the first supercell, and the charges that came out stable, except those whose energy is only an estimate. Each functional relaxes from the last one's structure, and stops once it's predicted to gain under 8 meV more (16 in r²SCAN, after its first step), so distances may be a few hundredths of an Å off its own minimum, or still the last one's. One k-point can split bonds that should be equal, by as much as 6% for a soft centre in a narrow gap, and so a splitting of that size doesn't show a real distortion. A guest's move off its site may be false too. Orbitals are Kohn–Sham ones at the supercell's one k-point, which misses the band edges, and count from that functional's own valence-band top with no correction for the cell's charge, so they aren't transition levels. The nearest atoms needn't all be bonded.", "host_band_edges_on_r²SCAN+rVV10's_structure_with_the_mean_potentials_aligned": {"r²SCAN+rVV10": {"valence_band_top_eV": 0.0, "conduction_band_bottom_eV": 0.59}, "HSE06": {"valence_band_top_eV": -0.17, "conduction_band_bottom_eV": 0.64}}, "host_static_permittivity_in_r²SCAN_principal_values": [14.5, 81.7, 81.7], "r²SCAN+rVV10": {"moments_and_shares": "within VASP's atomic spheres", "nearest_atoms_of_the_replaced_atom_Å": {"Se": [2.84, 2.85, 2.86, 3.07, 3.07, 3.07]}, "by_charge": {"+2": {"nearest_atoms_Å": {"Se": [2.54, 2.54, 2.56, 2.7, 2.71, 2.71]}, "guest_off_its_site_Å": 0.12, "largest_move_of_a_host_atom_Å": 0.39, "the_cell's_moment_μB": 0, "highest_filled_orbital": {"eV": -0.34, "percent_on_the_guest": 1}, "lowest_empty_orbital": {"eV": 1.04, "percent_on_the_guest": 27}}}}, "HSE06": {"moments_and_shares": "Hirshfeld's and Voronoi's, in our DFT code", "nearest_atoms_of_the_replaced_atom_Å": {"Se": [2.84, 2.84, 2.85, 3.06, 3.06, 3.07]}, "by_charge": {"+2": {"nearest_atoms_Å": {"Se": [2.53, 2.53, 2.55, 2.67, 2.68, 2.68]}, "guest_off_its_site_Å": 0.14, "largest_move_of_a_host_atom_Å": 0.39, "the_cell's_moment_μB": 0, "highest_filled_orbital": {"eV": -0.33, "percent_on_the_guest": 1}, "lowest_empty_orbital": {"eV": 1.36, "percent_on_the_guest": 8}}}}, "DD-RSH-CAM": {"moments_and_shares": "Hirshfeld's and Voronoi's, in our DFT code", "nearest_atoms_of_the_replaced_atom_Å": {"Se": [2.84, 2.84, 2.85, 3.07, 3.07, 3.07]}, "by_charge": {"+2": {"nearest_atoms_Å": {"Se": [2.53, 2.53, 2.55, 2.68, 2.68, 2.69]}, "guest_off_its_site_Å": 0.15, "largest_move_of_a_host_atom_Å": 0.4, "the_cell's_moment_μB": 0, "highest_filled_orbital": {"eV": -0.35, "percent_on_the_guest": 1}, "lowest_empty_orbital": {"eV": 1.25, "percent_on_the_guest": 9}}}}}, "structure": {"host": {"relaxed_in": "r²SCAN+rVV10", "relaxed_by": "our DFT code", "cell": {"a": 4.145, "c": 29.28}, "sites": [["Bi", "6c", 0, 0, 0.3994], ["Se", "3a", 0, 0, 0], ["Se", "6c", 0, 0, 0.2143]], "starting_structure": "a measured one from the Crystallography Open Database"}, "defect_in_r²SCAN+rVV10": {"supercell_vectors_Å": [[-10.362, 3.589, 0.0], [-4.145, -4.786, -9.76], [-6.217, -5.982, 9.76]], "the_16_nearest_atoms_from_the_guest_by_charge_Å": {"+2": [["Se", 0.01, 2.08, 1.45], ["Se", -1.8, -1.05, 1.46], ["Se", 1.81, -1.05, 1.47], ["Se", -1.85, 1.07, -1.65], ["Se", 0.01, -2.16, -1.64], ["Se", 1.86, 1.08, -1.66], ["Bi", -2.09, 3.57, 0.1], ["Bi", 4.14, 0.03, 0.12], ["Bi", -2.04, -3.62, 0.12], ["Bi", 2.05, -3.62, 0.12], ["Bi", 2.12, 3.58, 0.09], ["Bi", -4.17, 0.03, 0.1], ["Bi", 2.06, -1.22, -3.75], ["Bi", 0.01, 2.39, -3.76], ["Bi", -2.08, -1.22, -3.76], ["Se", 2.06, 1.18, 4.45]]}}}, "notes": {"on all the methods": ["Charges from +2 to 0 were calculated, in a supercell of 50 atoms whose images lie 11.0 Å apart. There, at one mean-value k-point, away from Γ, VASP relaxed 16 defect structures with PBEsol, and then, with r²SCAN+rVV10, the best at each charge that the defect held. A relaxation stops, often at its first step in the second functional, once it is predicted to gain under 4 meV more in the first or 8 meV in the second (16 after its first step), and that gain is counted. One that runs out of steps may have up to 50 meV left. The size correction (after Kumagai and Oba) uses a static permittivity of 15 to 82 by axis. Of the structures in PBEsol, 4 began from random distortions, at a charge of +2. Where PBEsol left other forms near the best there, the lowest few were relaxed in r²SCAN+rVV10 too. That stage found no clearly lower state that is counted.", "Only the nearest neighbours are listed, so longer bonds may be left out.", "Every value leaves out spin–orbit coupling, which in r²SCAN+rVV10 narrows the host's gap by 0.55 eV (91%). It is strong in the 5d shell of Ta, so any level or spin that involves that shell is less sure.", "The host was relaxed with its symmetry kept. On a coarser k-mesh that both codes took, VASP's gap with the supercell's PAW files differs from our DFT code's in HSE06 by +0.001 eV (+0.1%), and in DD-RSH-CAM by +0.022 eV (+3.0%).", "DD-RSH-CAM's share of exact exchange comes from the electronic permittivity in r²SCAN, and wasn't made self-consistent. Fitted to the screening in the random-phase approximation on r²SCAN's bands, its inverse range is 1.19 Å⁻¹.", "Spin–orbit coupling closes the host's gap in r²SCAN, or nearly does, and may invert its bands, so that gap's change may understate how far the edges move.", "The search can still miss a lower structure. In 91 settled defects of a random sample, twelve further random starting structures at each charge that they held lowered the least energy at some Fermi level by over 0.1 eV in 11, in r²SCAN's first supercell. The median of those falls was 0.4 eV (17% of the gap), and the largest 1.9 eV. Counting unstable charges too, 27 of 424 states fell by over 0.1 eV. This record's values include no such further random structures.", "To scale any error here, 0.1 eV is 12% of this crystal's gap in HSE06. The tests and other runs of ours that the methods' notes cite mostly used earlier builds of the programs."], "on r²SCAN+rVV10": ["Aligned by the mean electrostatic potential, HSE06's valence-band top lies 0.17 eV below r²SCAN+rVV10's, and its conduction-band bottom 0.05 eV above r²SCAN+rVV10's, whose gap is 0.59 eV with the supercell's settings. Unless it is said below, a deep level stays put while those edges move, so its depth changes by that edge's shift.", "With r²SCAN+rVV10, VASP also relaxed the states that are stable or nearly so in a larger supercell, of 95 atoms whose images lie 14.3 Å apart, and corrected them likewise. That changed their energies by +0.31 eV at +2. In that cell they and the perfect crystal were last relaxed with four k-points in place of one, which by itself changed their energies by up to 0.23 eV. The results include those changes, while the structures are the first cell's. Any other charge takes the change of the nearest one that was repeated. Counting from the valence-band top, the first cell alone gave (+2/+1) shallow, under 0.01 eV from the conduction-band bottom by a hydrogen-like model; (+1/0) shallow, under 0.01 eV from the conduction-band bottom by a hydrogen-like model. A still larger cell might move the formation energy by up to as much again, either way.", "The level (+2/+1) is shallow: no deeper state of its electron was found by a search that began in PBEsol, and a hydrogen-like model with a calculated band mass of 0.17 free-electron masses binds it by under 0.01 eV. The level (+1/0) is shallow: no deeper state of its electron was found by a search that began in PBEsol, and a hydrogen-like model with a calculated band mass of 0.17 free-electron masses binds it by under 0.01 eV.", "At a charge of +2, it has 6 Se at 2.54 to 2.71 Å, where Bi had 6 Se at 2.85 to 3.08 Å.", "Where Ta has a partly filled d or f shell, its levels are less sure, since r²SCAN misplaces such a shell. No run was made at a negative charge, since the search stops where PBEsol shows no level of the defect's own for more electrons, so such a state isn't ruled out.", "With the Fermi level less than 0.23 eV above the valence-band top its energy is below zero, so it would form until it had pushed the Fermi level back.", "The chemical potentials rest on energies at 0 K in r²SCAN+rVV10, by our DFT code, of the elements, the host and any competing phases, each relaxed within its symmetry and searched for lower magnetic states in small cells. Those phases were picked from lists of known and predicted crystals by earlier calculations and learned potentials' estimates, so one may have been missed. Unmeasured cells that seem to be only the host with a little of the guest weren't counted."], "on HSE06": ["Our DFT code then relaxed the perfect cell and two of the defect's structures in HSE06, on the same lattice but without dispersion forces. The perfect cell's atoms moved by up to 0.03 Å, which gained 0.04 eV, and the defect's structures were given the same moves beforehand. The valence-band top and the gap of 0.84 eV are HSE06's by our DFT code for the crystal's own cell, whose atoms were relaxed likewise, but on a k-mesh and with its symmetry kept. That widened the gap by 0.03 eV.", "At each structure's end our DFT code searched for a lower electronic state, with the net spin free. The atoms were held in that search, so it can miss a state that is lower only once they have moved. For the states that count it found none more than 0.03 eV lower.", "With r²SCAN+rVV10, VASP also relaxed the states that are stable or nearly so in a larger supercell, of 95 atoms whose images lie 14.3 Å apart, and corrected them likewise. That changed their energies by +0.31 eV at +2. In that cell they and the perfect crystal were last relaxed with four k-points in place of one, which by itself changed their energies by up to 0.23 eV. HSE06 wasn't run in that cell, and its energies at those charges are given the same changes. Any other charge takes the change of the nearest one that was repeated.", "As the Fermi level rises through the gap, the defect's charge goes from +2 to +1, then 0. (+2/+1) is shallow: no deeper state of its electron was found, and a hydrogen-like model with a calculated band mass of 0.17 free-electron masses binds it by under 0.01 eV. (+1/0) is shallow: no deeper state of its electron was found, and a hydrogen-like model with a calculated band mass of 0.17 free-electron masses binds it by under 0.01 eV. No negative state was found to be stable in the gap.", "Counting from the valence-band top, the study from r²SCAN+rVV10's energies, in HSE06's gap of 0.81 eV on r²SCAN's structure, has (+2/+1) shallow, under 0.01 eV from the conduction-band bottom by a hydrogen-like model; (+1/0) shallow, under 0.01 eV from the conduction-band bottom by a hydrogen-like model.", "At a charge of +2, it has 6 Se at 2.53 to 2.68 Å, where Bi had 6 Se at 2.84 to 3.07 Å.", "The defect's own relaxation in HSE06 gained 0.02 eV at +2 and 0.11 eV at +1.", "Where Ta has a partly filled d or f shell, its levels are less sure, since its starting structures and spins come from semilocal functionals, and a hybrid too can misplace such a shell. No run was made at a negative charge, since the search stops where PBEsol shows no level of the defect's own for more electrons, so such a state isn't ruled out.", "A shallow level's depth isn't the hybrid's own, since the model takes the mass and permittivity that the study in r²SCAN used."], "on DD-RSH-CAM": ["Our DFT code then relaxed the perfect cell and two of the defect's structures in DD-RSH-CAM, on the same lattice but without dispersion forces. The perfect cell's atoms moved by up to 0.01 Å, which gained 0.01 eV, and the defect's structures were given the same moves beforehand. The valence-band top and the gap of 0.75 eV are DD-RSH-CAM's by our DFT code for the crystal's own cell, whose atoms were relaxed likewise, but on a k-mesh and with its symmetry kept. That widened the gap by 0.02 eV. DD-RSH-CAM's share of exact exchange falls from 100% at short range to 6% at long range, which is the inverse of the crystal's electronic permittivity, and is half way between at 0.4 Å.", "At each structure's end our DFT code searched for a lower electronic state, with the net spin free. The atoms were held in that search, so it can miss a state that is lower only once they have moved. For the states that count it found none more than 0.03 eV lower.", "With r²SCAN+rVV10, VASP also relaxed the states that are stable or nearly so in a larger supercell, of 95 atoms whose images lie 14.3 Å apart, and corrected them likewise. That changed their energies by +0.31 eV at +2. In that cell they and the perfect crystal were last relaxed with four k-points in place of one, which by itself changed their energies by up to 0.23 eV. DD-RSH-CAM wasn't run in that cell, and its energies at those charges are given the same changes. Any other charge takes the change of the nearest one that was repeated.", "As the Fermi level rises through the gap, the defect's charge goes from +2 to +1, then 0. (+2/+1) is shallow: no deeper state of its electron was found, and a hydrogen-like model with a calculated band mass of 0.17 free-electron masses binds it by under 0.01 eV. (+1/0) is shallow: no deeper state of its electron was found, and a hydrogen-like model with a calculated band mass of 0.17 free-electron masses binds it by under 0.01 eV. No negative state was found to be stable in the gap.", "Counting from the valence-band top, the study from r²SCAN+rVV10's energies, in HSE06's gap of 0.8 eV, has (+2/+1) shallow, under 0.01 eV from the conduction-band bottom by a hydrogen-like model; (+1/0) shallow, under 0.01 eV from the conduction-band bottom by a hydrogen-like model.", "At a charge of +2, it has 6 Se at 2.53 to 2.69 Å, where Bi had 6 Se at 2.85 to 3.08 Å.", "The defect's own relaxation in DD-RSH-CAM gained 0.02 eV at +2 and 0.09 eV at +1.", "Where Ta has a partly filled d or f shell, its levels are less sure, since its starting structures and spins come from semilocal functionals, and a hybrid too can misplace such a shell. No run was made at a negative charge, since the search stops where PBEsol shows no level of the defect's own for more electrons, so such a state isn't ruled out.", "A shallow level's depth isn't the hybrid's own, since the model takes the mass and permittivity that the study in r²SCAN used."]}, "run_times": ["HSE06 single point, with a search for lower states, in our DFT code (50 atoms): 181 s on 8 vCPUs (AMD EPYC).", "HSE06 relaxation, with a search for lower states, in our DFT code, 3 runs (50 atoms): 203 to 3,273 s each on 8 vCPUs (AMD EPYC, Intel Xeon).", "HSE06 band edges of the host in our DFT code (5 atoms): 5 s on 16 vCPUs (AMD EPYC).", "HSE06 relaxation of the host's own cell in our DFT code (5 atoms): 45 s on 8 vCPUs (Intel Xeon).", "HSE06 band edges of the host in our DFT code (5 atoms): 14 s on 8 vCPUs (AMD EPYC).", "DD-RSH-CAM single point, with a search for lower states, in our DFT code (50 atoms): 342 s on 8 vCPUs (AMD EPYC).", "DD-RSH-CAM relaxation, with a search for lower states, in our DFT code, 3 runs (50 atoms): 187 to 2,036 s each on 8 vCPUs (AMD EPYC).", "DD-RSH-CAM band edges of the host in our DFT code, 2 runs (5 atoms): 8 to 17 s each on 16 vCPUs (AMD EPYC, Intel Xeon).", "DD-RSH-CAM relaxation of the host's own cell in our DFT code (5 atoms): 32 s on 8 vCPUs (AMD EPYC).", "HSE06 single point of a reference in our DFT code, 2 runs (1 to 2 atoms): 13 to 16 s each on 8 vCPUs (AMD EPYC).", "r²SCAN+rVV10 single point, with a search for lower states, in our DFT code, 2 runs (50 atoms): 154 to 195 s each on 8 vCPUs (Intel Xeon).", "r²SCAN+rVV10 single point of a reference in our DFT code, 2 runs (1 to 2 atoms): 7 to 14 s each on 8 vCPUs (Intel Xeon)."]}